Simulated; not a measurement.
{"formula": "CsTlTe", "space_group": "C2/m", "property": "effective masses", "method": {"name": "r²SCAN+rVV10 without spin–orbit coupling or phonons, as the bare bands' conductivity masses, averaged over each edge's carriers at 300 K", "program": "The DFT code and BoltzTraP2 26.3.1", "known_error": "Without spin–orbit coupling, masses in compounds of Tl, Pb, Bi, Po or At can be far off, and in our tests on two lead chalcogenides were about four times the measured ones or more."}, "notes": ["A carrier's mass is the harmonic mean over directions.", "The distance to the next band is the least at one k-point, among the states within 0.1 eV of the edge.", "Spin–orbit coupling on its heavy atoms can change the masses markedly.", "Coordinates of k are in the reciprocal axes of the conventional cell.", "The remaining notes are on the crystal's structure and ground state.", "The gap in r²SCAN+rVV10 is typically 20 to 30% too narrow, by our tests.", "With spin–orbit coupling a gap in r²SCAN+rVV10 is usually too narrow, so it needn't be nearer the real one than the gap without."], "values": {"electron_mass_mₑ": 0.46, "electron_masses_by_direction_mₑ": {"along b": 0.24, "at 5° from the normal to the bc plane": 0.53, "at 5° from c": 2.3}, "electron_density_of_states_mass_mₑ": 0.93, "effective_density_of_conduction_states_at_300_K_per_cm3": 2.3e+19, "conduction_bottom_at": "near k = (0.87, 0, 0.2)", "distance_to_the_next_conduction_band_eV": 0.57, "hole_mass_mₑ": 2.0, "hole_masses_by_direction_mₑ": {"along b": 1.1, "at 7° from a": 2.1, "at 7° from the normal to the ab plane": 11}, "hole_density_of_states_mass_mₑ": 6.0, "effective_density_of_valence_states_at_300_K_per_cm3": 3.6e+20, "valence_top_at": "near k = (0.25, 0.25, −0.25)", "distance_to_the_next_valence_band_eV": 0.58}, "structure": {"cell": {"a": 13.519, "b": 5.003, "c": 8.561, "beta": 106.78}, "sites": [["Cs", "4i", 0.1056, 0, 0.2939], ["Tl", "4i", 0.3786, 0, 0.0756], ["Te", "4i", 0.1924, 0, 0.7534]], "relaxed_in": "r²SCAN+rVV10", "starting_structure": "a calculated one, made by putting other elements into a structure from the Materials Project or the Crystallography Open Database and relaxing it with the learned potential PET-OMat"}, "ground_state": {"method": "r²SCAN+rVV10", "program": "dft", "energy_above_hull_meV_per_atom": 52, "magnetic_order": "none"}, "notes_on_the_results": {"notes": ["The remaining notes are on the crystal's structure and ground state.", "The crystal lies 52 meV per atom above another structure of this formula, one from our own calculations in space group C2/m too but 13% smaller in volume."]}, "run_times": {"this_property": ["r²SCAN+rVV10 single point with band energies, 3 runs (6 atoms, 36 k-points): from 4 s (bands at 2 k-points) to 17 s (bands at 61 k-points) on 4 vCPUs (AMD EPYC), summing to 28 s.", "r²SCAN+rVV10 single point with band energies, 4 runs (6 atoms, 36 k-points): from 7 s (bands at 291 k-points) to 19 s (bands at 320 k-points) on 16 vCPUs, summing to 46 s.", "BoltzTraP2, band interpolation and Boltzmann transport (6 atoms, 4 bands, 627 irreducible k-points): 28 s on 4 vCPUs (AMD EPYC).", "Together these used 16 vCPU-minutes."]}}